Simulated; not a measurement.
{"step": "SiBrN(CH3)2* → N(CH3)2* + SiBr*", "face": "tetragonal MoSi₂(110)", "about": "Part of a network of reactions for the thermal atomic layer deposition of MoSi2 on itself. The slab was cut from the crystal at rev-vdW-DF2's lattice (a = 3.215, c = 7.867 Å), and is 6.8 Å thick, with its lowest 50% of atoms held and Mo and Si outermost. In rev-vdW-DF2 its surface energy is 8% above that of the lowest face that was tried, (112), at chemical potentials midway between those of the film's equilibria with its two neighbouring solids. In rev-vdW-DF2's tests of this slab with Cl, CO and an adatom, a finer k-mesh than the energies' moved an energy of adsorption by up to 0.005 eV (0.2%), a wider cell (where the site was the same) by 0.007 eV (0.3%), and more held layers by 0.04 eV (2.1%), where the percentages are of those energies' mean size. The film is taken to be this form of the crystal, though it may grow in another, or be amorphous.", "method": "Plane-wave PAW DFT in our DFT code. rev-vdW-DF2 made the structures and vibrations, from starts that learned potentials proposed, and r²SCAN+rVV10, optB88-vdW and RPBE are single points on those structures. optB88-vdW is close kin to rev-vdW-DF2, so their agreement shows little, and RPBE has no dispersion, so it binds large fragments too weakly. A star marks what is adsorbed. Each fragment is alone in its cell on a clean face, where a film that grows is crowded and rough. Energies are electronic, with no zero-point energy unless they say so. The slab is Mo28Si56, with its lowest 42 atoms held, in a cell of 1.25 nm² by 25 Å, with a dipole correction. Its k-mesh is 2×2 shifted for structures and 3×3 for energies, which are extrapolated from a Gaussian smearing of 0.2 eV. Each energy had a search for lower electronic states. rev-vdW-DF2's also tested for a magnet, and the other methods have spin only where it found one. Wavenumbers are with the slab held still, so by the reduced mass the stretch of a bond to one of its atoms is too low, by up to about half where that atom is much the lighter. Reactants and products are each at their lowest found, and apart, from runs that aren't among those timed here. Atoms count as bonded within 1.22 times the sum of their covalent radii plus 0.1 Å, and hollows of different stacking aren't told apart.", "search": "The learned potential PET-MAD began 18 scans and 40 guesses with the bonds half made, and refined the lowest, which it also tried at 24 other places. Another learned potential climbed from 32 copies of the lowest tops. DFT tried 4 of the lowest paths, and a lower one may exist. Moves between sites and conformers are taken to be faster than the step. One calculator jumped between all these structures, which is the likely cause of any warning on its trajectory's energy.", "known_errors": ["Against 15 barriers of small molecules on Ru, Rh, Ir and NiAl, derived from measurements (three are those of functionals that match molecular beams, one of them RPBE), the mean absolute error was 0.41 eV (46% of the mean size) in rev-vdW-DF2, 0.50 (55%) in r²SCAN+rVV10, 0.35 (39%) in optB88-vdW and 0.16 (18%) in RPBE. On average rev-vdW-DF2 put the 7 from the gas 0.56 eV (77%) too low, the 5 splittings on the surface 0.29 eV (31%) too low and the 3 recombinations 0.28 eV (22%) too high. In rev-vdW-DF2, 29 differences between them of over 0.2 eV (0.87 on average) were 58% off, and 86% had the right sign. So rev-vdW-DF2 missed our pass mark (0.2 eV and 25%, with differences under 50% off and 85% right in sign). RPBE met it. Trends between faces are barely tested. No measured case had a halogen, a precursor or a large ligand, or was on Mo or a silicide.", "A random 162 steps were searched again on PET-MAD alone, about three times as hard and from another seed. In rev-vdW-DF2 its top was over 0.1 eV lower (about 14% of a typical barrier) in 24, and that much higher in 11. Only 10 of the lower ones were converged saddles that lead to the products, and those were at most 0.5 eV lower.", "As a test of the program alone, VASP made r²SCAN+rVV10 single points on the same structures for 1099 steps of smaller fragments without spin. Its barriers differed from our DFT code's by a mean 0.004 eV (0.6% of their mean size), and by at most 0.03."], "outcome": "The top is a saddle that was converged on DFT's forces, with a negative curvature along its mode. DFT relaxations from its two sides gave the structures before and after it. Those could stop at 0.05 eV/Å, so either may be a shelf and no true minimum.", "top_above_the_reactants_eV": {"rev-vdW-DF2": 0.87, "r²SCAN+rVV10": 1.0, "optB88-vdW": 0.89, "RPBE": 0.9, "range": "0.13 eV, 14% of their mean size (0.13 eV without RPBE)"}, "reaction_energy_eV": {"rev-vdW-DF2": 0.28, "r²SCAN+rVV10": 0.53, "optB88-vdW": 0.29, "RPBE": 0.36, "range": "0.25 eV, 68% of their mean size (0.25 eV without RPBE)", "signs": "agree"}, "rates": {"about": "By transition-state theory, at kT/h over the highest in free energy of the top and the two sides, with no tunnelling, diffusion or count of equivalent paths. Where two fragments meet, a constant is per site, and is to be multiplied by both coverages. The adsorbate's atoms vibrate harmonically on a rigid slab, with imaginary modes and those under 50 cm⁻¹ raised to that, which understates the entropy of what is loosely bound.", "°C": [200, 300, 400], "forward": {"rev-vdW-DF2_zero_point_change_to_the_top_eV": -0.07, "rev-vdW-DF2_prefactor_over_the_top_at_300_°C_per_s": "1.7e+13", "log10_rate_constant_per_s": {"rev-vdW-DF2": [4.6, 6.2, 7.3], "r²SCAN+rVV10": [3.2, 5.0, 6.3], "optB88-vdW": [4.5, 6.0, 7.2], "RPBE": [4.3, 5.9, 7.0], "range": [1.4, 1.2, 1.0], "range_without_RPBE": [1.4, 1.2, 1.0]}}, "backward": {"rev-vdW-DF2_zero_point_change_to_the_top_eV": 0.01, "rev-vdW-DF2_prefactor_over_the_top_at_300_°C_per_s": "5.1e+11", "log10_rate_constant_per_s": {"rev-vdW-DF2": [5.3, 6.4, 7.2], "r²SCAN+rVV10": [6.6, 7.5, 8.1], "optB88-vdW": [5.2, 6.3, 7.1], "RPBE": [5.8, 6.8, 7.5], "range": [1.4, 1.2, 1.0], "range_without_RPBE": [1.4, 1.2, 1.0]}}}, "in_rev-vdW-DF2": {"apart": {"SiBrN(CH3)2*": "N to 1 Mo; Si to 2 Mo and 2 Si", "N(CH3)2*": "N to 1 Mo", "SiBr*": "Si to 2 Mo and 2 Si; Br to 1 Mo"}, "along_the_path": {"before": {"eV_against_the_top_on_the_structures_mesh": -0.88, "parting_N5–Si10_Å": 1.82, "bonded": "N to 1 Mo; Si to 2 Mo and 2 Si"}, "top": {"eV_against_the_top_on_the_structures_mesh": 0.0, "parting_N5–Si10_Å": 2.66, "bonded": "N to 1 Mo; Si to 2 Mo and 2 Si"}, "after": {"eV_against_the_top_on_the_structures_mesh": -0.12, "parting_N5–Si10_Å": 3.38, "bonded": "N to 1 Mo; Si to 1 Mo and 2 Si"}}, "at_the_top": {"bonds_to_the_slab_Å": {"N5–Mo(s)": [2.09], "Si10–Si(s)": [2.26, 2.26], "Si10–Mo(s)": [2.79, 2.9]}, "own_bonds_Å": {"C1–N5": 1.45, "N5–C6": 1.45, "Si10–Br11": 2.25}, "bader_charge_e": -0.64, "bader_charges_e": {"C1": 0.33, "N5": -1.06, "C6": 0.33, "Si10": 0.38, "Br11": -0.63}, "work_function_eV": {"clean": 4.45, "with_it": 4.36}, "d_band_centre_of_the_bonded_atoms_when_clean_eV": -0.11, "largest_move_of_a_slab_atom_Å": 0.24, "wavenumbers_cm-1": "145i 24 50 55 110 139 145 204 218 269 281 309 328 493 535 916 1022 1047 1071 1137 1186 1372 1388 1401 1416 1424 1431 2807 2815 2915 2919 2961 2964", "structure_Å": "C1 0.00 0.00 2.95; H2 -0.95 -0.39 2.56; H3 -0.05 1.11 2.87; H4 0.07 -0.27 4.02; N5 1.13 -0.52 2.20; C6 2.36 -0.43 2.96; H7 2.80 0.59 2.89; H8 2.19 -0.66 4.03; H9 3.11 -1.14 2.57; Si10 0.64 -3.08 1.68; Br11 0.59 -3.39 3.91; Mo(s) 1.10 -0.67 0.11; Si(s) 2.14 -3.26 0.00; Si(s) -0.82 -2.69 0.00; Mo(s) 0.22 -5.21 -0.06"}}, "run_times": ["a search for a fragment's poses with the learned potential PET-MAD (95 atoms): 1,219 s on 16 vCPUs (Intel Xeon).", "a search for a step's saddles with the learned potential PET-MAD (95 atoms): 2,299 s on 16 vCPUs (Intel Xeon).", "rev-vdW-DF2 search for a saddle and its ends in our DFT code, with the learned potential PET-MAD choosing the steps, 2 runs (95 atoms): 421 to 817 s each on 16 vCPUs (AMD EPYC, Intel Xeon).", "rev-vdW-DF2 relaxation of a slab in our DFT code (84 atoms): 23 s on 16 vCPUs (AMD EPYC).", "rev-vdW-DF2 single point on a slab in our DFT code, with a search for lower electronic states, 3 runs (84 to 95 atoms): 23 to 318 s each on 16 vCPUs (AMD EPYC).", "r²SCAN+rVV10 single point on a slab in our DFT code, with a search for lower electronic states, 2 runs (84 to 95 atoms): 89 to 151 s each on 16 vCPUs (AMD EPYC).", "optB88-vdW single point on a slab in our DFT code, with a search for lower electronic states, 2 runs (84 to 95 atoms): 34 to 193 s each on 16 vCPUs (AMD EPYC, Intel Xeon).", "RPBE single point on a slab in our DFT code, with a search for lower electronic states, 2 runs (84 to 95 atoms): 37 to 65 s each on 16 vCPUs (AMD EPYC).", "searches for saddles and their ends with a learned potential, and not DFT (95 atoms): 24 s on one shared H100.", "rev-vdW-DF2 force constants of an adsorbate by finite differences in our DFT code, 2 runs (95 atoms): 543 to 856 s each on 16 vCPUs (Intel Xeon)."]}